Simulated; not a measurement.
{"formula": "MnSiO3", "space_group": "P2_1/c", "property": "the elastic constants, and the bulk, shear and Young's moduli, in a hybrid", "method": {"name": "small strains in a hybrid, starting from the crystal as relaxed in HSEsol", "program": "dft", "run_in": "HSEsol", "as_run": ["The DFT code strained the relaxed crystal in HSEsol. Its stresses aren't corrected for its coarse k-mesh, since we make no such correction for a magnetic insulator."], "in_general": "The crystal is strained slightly along each independent direction, in the hybrid that relaxed it and its own magnetic order. Each cell's atoms are relaxed on a coarse k-mesh, and r²SCAN's change of stress on a fine one corrects for that, except in a magnetic or correlated insulator, or where a strain nearly closes r²SCAN's gap. The moduli are Hill's means at 0 K. The DFT code relaxes the crystal and each strained cell's atoms, and gives the stresses. Our own scripts combine them and fit the constants."}, "notes": ["The DFT code strained the relaxed crystal in HSEsol. Its stresses aren't corrected for its coarse k-mesh, since we make no such correction for a magnetic insulator."], "caution": "Some of these results are doubtful; see the notes after them.", "values": {"bulk_modulus_in_GPa": null, "shear_modulus_in_GPa": null, "Young's_modulus_in_GPa": null}, "structure": {"cell": {"a": 9.474, "b": 9.237, "c": 5.321, "beta": 102.46}, "sites": [["Mn", "4e", 0.2499, 0.0007, 0.4987], ["Mn", "4e", 0.25, 0.6458, 0.4991], ["Si", "4e", 0.0497, 0.1655, 0.7833], ["Si", "4e", 0.4507, 0.1652, 0.2193], ["O", "4e", 0.1036, 0.2271, 0.0766], ["O", "4e", 0.1252, 0.6632, 0.7826], ["O", "4e", 0.1257, 0.0126, 0.7601], ["O", "4e", 0.3743, 0.6633, 0.2152], ["O", "4e", 0.3752, 0.0117, 0.2386], ["O", "4e", 0.3962, 0.2702, 0.4286]], "relaxed_in": "HSEsol", "starting_structure": "a measured one from the Crystallography Open Database"}, "notes_on_the_results": {"notes": ["Stiffness: a strain of about 1% moves atoms by up to 0.41 Å, too far for the stresses to be taken as linear in it, so there are no reliable elastic constants. The crystal is very soft along that motion, or unstable. Atoms of the site O6 move furthest, one of them roughly along [01−1], under the strain ε₃ = −1% (x along a and y in the plane of a and b).", "A linear fit to the stresses all the same gives, in GPa, C₁₁ = 194, C₁₂ = 76.5, C₁₃ = 65.2, C₂₂ = 93.5, C₂₃ = 16.0, C₃₃ = 105, C₄₄ = 55.8, C₅₅ = 64.9, C₆₆ = 55.5, C₁₅ = −28.9, C₂₅ = −9.5, C₃₅ = −40.4, C₄₆ = −8.0 (atoms relaxed under strains of about 1%, x along a and y in the plane of a and b). Hill's mean of those gives a bulk modulus of 62.6 GPa and a shear modulus of 45.6 GPa. These numbers may be far off, and don't count as results."]}, "run_times": {"this_calculation": ["HSEsol relaxation in a fixed cell for the elastic constants, 9 runs (40 atoms, 12 k-points, spin-polarised): from 38 min (7 steps) to 6.4 h (25 steps) on 16 vCPUs, summing to 16 h."]}}